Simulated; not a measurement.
{"formula": "C13H17N3O", "space_group": "Cc", "property": "electric field gradients and quadrupole couplings", "method": {"name": "r²SCAN+rVV10", "program": "dft", "known_error": "In our tests on 74 crystals, 83 quadrupole couplings of various elements lay typically 10% from the measured ones, and within 25% four times in five, though small ones can be far off."}, "notes": ["The gradients are for atoms at rest. Vzz is the tensor's principal value of largest size. A coupling is the size of eQVzz/h, for the isotope's tabulated quadrupole moment Q (Stone, IAEA, INDC(NDS)-0833, 2021). A site's number counts its element's sites in the structure's order.", "Our tests had no ²H, and no ¹⁴N in a molecule. Where water or a CH₃, NH₃ or NH₄ group turns, a measured coupling is an average, and can be far smaller.", "The remaining notes are on the crystal's structure and ground state.", "In a crystal of molecules, the gap in r²SCAN+rVV10 was typically 35 to 45% narrower than by G₀W₀ in our tests."], "caution": "Some of these results are doubtful; see the notes after them.", "values": {"sites": {"C1": {"Vzz_1e21_V_per_m2": 0.94, "asymmetry": 0.4}, "C2": {"Vzz_1e21_V_per_m2": 2.31, "asymmetry": 0.71}, "C3": {"Vzz_1e21_V_per_m2": 1.82, "asymmetry": 0.35}, "C4": {"Vzz_1e21_V_per_m2": 3.89, "asymmetry": 0.5}, "C5": {"Vzz_1e21_V_per_m2": -3.79, "asymmetry": 0.05}, "C6": {"Vzz_1e21_V_per_m2": 0.73, "asymmetry": 0.62}, "C7": {"Vzz_1e21_V_per_m2": -0.48, "asymmetry": 0.97}, "C8": {"Vzz_1e21_V_per_m2": -0.75, "asymmetry": 0.78}, "C9": {"Vzz_1e21_V_per_m2": 0.75, "asymmetry": 0.85}, "C10": {"Vzz_1e21_V_per_m2": 2.12, "asymmetry": 0.36}, "C11": {"Vzz_1e21_V_per_m2": -3.97, "asymmetry": 0.03}, "C12": {"Vzz_1e21_V_per_m2": -0.62, "asymmetry": 0.67}, "C13": {"Vzz_1e21_V_per_m2": 1.98, "asymmetry": 0.78}, "H1": {"Vzz_1e21_V_per_m2": 2.63, "asymmetry": 0.04, "isotope": "2H", "quadrupole_coupling_size_MHz": 0.182, "highest_NQR_line_MHz": 0.138}, "H2": {"Vzz_1e21_V_per_m2": 2.74, "asymmetry": 0.04, "isotope": "2H", "quadrupole_coupling_size_MHz": 0.189, "highest_NQR_line_MHz": 0.144}, "H3": {"Vzz_1e21_V_per_m2": 2.75, "asymmetry": 0.04, "isotope": "2H", "quadrupole_coupling_size_MHz": 0.19, "highest_NQR_line_MHz": 0.144}, "H4": {"Vzz_1e21_V_per_m2": 2.65, "asymmetry": 0.05, "isotope": "2H", "quadrupole_coupling_size_MHz": 0.183, "highest_NQR_line_MHz": 0.139}, "H5": {"Vzz_1e21_V_per_m2": 2.77, "asymmetry": 0.05, "isotope": "2H", "quadrupole_coupling_size_MHz": 0.191, "highest_NQR_line_MHz": 0.146}, "H6": {"Vzz_1e21_V_per_m2": 2.7, "asymmetry": 0.04, "isotope": "2H", "quadrupole_coupling_size_MHz": 0.186, "highest_NQR_line_MHz": 0.142}, "H7": {"Vzz_1e21_V_per_m2": 2.75, "asymmetry": 0.02, "isotope": "2H", "quadrupole_coupling_size_MHz": 0.19, "highest_NQR_line_MHz": 0.144}, "H8": {"Vzz_1e21_V_per_m2": 2.76, "asymmetry": 0.02, "isotope": "2H", "quadrupole_coupling_size_MHz": 0.191, "highest_NQR_line_MHz": 0.144}, "H9": {"Vzz_1e21_V_per_m2": 2.72, "asymmetry": 0.01, "isotope": "2H", "quadrupole_coupling_size_MHz": 0.188, "highest_NQR_line_MHz": 0.142}, "H10": {"Vzz_1e21_V_per_m2": 2.79, "asymmetry": 0.03, "isotope": "2H", "quadrupole_coupling_size_MHz": 0.192, "highest_NQR_line_MHz": 0.146}, "H11": {"Vzz_1e21_V_per_m2": 2.72, "asymmetry": 0.03, "isotope": "2H", "quadrupole_coupling_size_MHz": 0.188, "highest_NQR_line_MHz": 0.142}, "H12": {"Vzz_1e21_V_per_m2": 2.62, "asymmetry": 0.05, "isotope": "2H", "quadrupole_coupling_size_MHz": 0.181, "highest_NQR_line_MHz": 0.138}, "H13": {"Vzz_1e21_V_per_m2": 2.74, "asymmetry": 0.03, "isotope": "2H", "quadrupole_coupling_size_MHz": 0.189, "highest_NQR_line_MHz": 0.143}, "H14": {"Vzz_1e21_V_per_m2": 2.77, "asymmetry": 0.02, "isotope": "2H", "quadrupole_coupling_size_MHz": 0.191, "highest_NQR_line_MHz": 0.145}, "H15": {"Vzz_1e21_V_per_m2": 2.65, "asymmetry": 0.02, "isotope": "2H", "quadrupole_coupling_size_MHz": 0.183, "highest_NQR_line_MHz": 0.138}, "H16": {"Vzz_1e21_V_per_m2": 2.6, "asymmetry": 0.04, "isotope": "2H", "quadrupole_coupling_size_MHz": 0.18, "highest_NQR_line_MHz": 0.137}, "H17": {"Vzz_1e21_V_per_m2": 2.73, "asymmetry": 0.04, "isotope": "2H", "quadrupole_coupling_size_MHz": 0.189, "highest_NQR_line_MHz": 0.144}, "O": {"Vzz_1e21_V_per_m2": -23.9, "asymmetry": 0.9, "isotope": "17O", "quadrupole_coupling_size_MHz": 14.8, "highest_NQR_line_MHz": 3.97}, "N1": {"Vzz_1e21_V_per_m2": -14.0, "asymmetry": 0.74, "Vzz_axis": "at 66° to its shortest bond (to C)", "isotope": "14N", "quadrupole_coupling_size_MHz": 6.93, "highest_NQR_line_MHz": 6.48}, "N2": {"Vzz_1e21_V_per_m2": -7.95, "asymmetry": 0.04, "Vzz_axis": "towards a neighbouring C", "isotope": "14N", "quadrupole_coupling_size_MHz": 3.93, "highest_NQR_line_MHz": 2.99}, "N3": {"Vzz_1e21_V_per_m2": -7.83, "asymmetry": 0.08, "Vzz_axis": "towards a neighbouring C", "isotope": "14N", "quadrupole_coupling_size_MHz": 3.87, "highest_NQR_line_MHz": 2.98}}}, "structure": {"cell": {"a": 15.325, "b": 9.556, "c": 7.873, "beta": 97.79}, "sites": [["C", "4a", 0, 0.0615, 0], ["C", "4a", 0.0513, 0.1967, 0.0447], ["C", "4a", 0.0612, 0.2968, 0.8915], ["C", "4a", 0.0968, 0.4256, 0.9959], ["C", "4a", 0.1165, 0.2467, 0.7705], ["C", "4a", 0.1435, 0.1598, 0.1358], ["C", "4a", 0.1924, 0.4061, 0.0741], ["C", "4a", 0.1986, 0.2859, 0.2032], ["C", "4a", 0.3646, 0.3319, 0.5803], ["C", "4a", 0.3747, 0.1, 0.7372], ["C", "4a", 0.3869, 0.1625, 0.9067], ["C", "4a", 0.402, 0.4178, 0.445], ["C", "4a", 0.4109, 0.8081, 0.1028], ["H", "4a", -0.0031, 0.3187, 0.8177], ["H", "4a", 0.0091, -0.0056, 0.1136], ["H", "4a", 0.0314, 0.0058, 0.9031], ["H", "4a", 0.085, 0.4773, 0.4238], ["H", "4a", 0.1361, 0.0887, 0.2415], ["H", "4a", 0.1767, 0.1004, 0.0441], ["H", "4a", 0.1751, 0.3222, 0.3207], ["H", "4a", 0.2163, 0.5033, 0.1371], ["H", "4a", 0.2327, 0.3858, 0.972], ["H", "4a", 0.267, 0.2538, 0.2371], ["H", "4a", 0.2942, 0.3123, 0.5469], ["H", "4a", 0.3041, 0.0834, 0.6988], ["H", "4a", 0.3735, 0.3883, 0.7023], ["H", "4a", 0.37, 0.4801, 0.9329], ["H", "4a", 0.3897, 0.366, 0.32], ["H", "4a", 0.3984, 0.1338, 0.4813], ["H", "4a", 0.4073, -0.0017, 0.7428], ["O", "4a", 0.0424, 0.4298, 0.1316], ["N", "4a", 0.006, 0.7102, 0.6545], ["N", "4a", 0.1599, 0.2058, 0.672], ["N", "4a", 0.3958, 0.212, 0.0418]], "relaxed_in": "r²SCAN+rVV10", "starting_structure": "a measured one from the Crystallography Open Database"}, "ground_state": {"method": "r²SCAN+rVV10", "program": "dft", "energy_above_hull_meV_per_atom": 228, "magnetic_order": "none"}, "notes_on_the_results": {"notes": ["By Löwdin's projections, N1's p orbital along the axis of Vzz holds 1.67 electrons, and the two across it 1.01 each on average; N2's p orbital along the axis of Vzz holds 1.50 electrons, and the two across it 1.12 each on average; N3's p orbital along the axis of Vzz holds 1.50 electrons, and the two across it 1.13 each on average. These counts move charge from anions to cations, so they compare only between sites with like neighbours, and to about 0.03 electron. In our tests such counts followed large changes of a gradient, but not always those of about 10%.", "Where the asymmetry is near 1, Vzz's sign and axis say little.", "The remaining notes are on the crystal's structure and ground state.", "Its volume ends 6% smaller than in the measured structure from which it began. The calculation leaves out thermal and zero-point expansion."]}, "run_times": {"this_property": ["r²SCAN+rVV10 single point with electric field gradients (68 atoms, 72 k-points): 25 s on 16 vCPUs (AMD EPYC).", "r²SCAN+rVV10 single point (68 atoms, 72 k-points): 36 s on 16 vCPUs (AMD EPYC).", "Together these used 16 vCPU-minutes."]}}